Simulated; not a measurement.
{"step": "Rh(acac)(cod)* → Rh(cod)* + acac*", "covered_by": "NH*, 9 in the cell, or 5.7 a nm²", "abbreviations": {"acac": "acetylacetonate, C5H7O2", "cod": "1,5-cyclooctadiene, C8H12"}, "face": "Rh(111)", "about": "Part of a network of reactions for the thermal atomic layer deposition of Rh on itself. The slab was cut from the crystal at rev-vdW-DF2's lattice (a = 3.811 Å), and is 6.6 Å thick, with its lowest 50% of atoms held. In rev-vdW-DF2's tests of this slab with Cl, CO and an adatom, a finer k-mesh than the energies' moved an energy of adsorption by up to 0.01 eV (0.6%), a wider cell (where the site was the same) by 0.04 eV (2.1%), and more held layers by 0.06 eV (3.0%), where the percentages are of those energies' mean size. The clean slab has no moment in rev-vdW-DF2, but r²SCAN+rVV10 has a magnetic state that is 3 meV an atom lower, which isn't used.", "method": "Plane-wave PAW DFT in our DFT code. rev-vdW-DF2 made the structures and vibrations, from starts that learned potentials proposed, and r²SCAN+rVV10, optB88-vdW and RPBE are single points on those structures. optB88-vdW is close kin to rev-vdW-DF2, so their agreement shows little. RPBE has no dispersion, so it binds large fragments too weakly, to the slab and to each other. A star marks what is adsorbed. Energies are electronic, with no zero-point energy unless they say so. PET-MAD ran with D3 dispersion. The slab is Rh100, with its lowest 50 atoms held, in a cell of 1.57 nm² by 25 Å, with a dipole correction. Its k-mesh is 2×2 shifted for structures and 3×3 for energies, which are extrapolated from a Gaussian smearing of 0.2 eV. Each energy had a search for lower electronic states. rev-vdW-DF2's also tested for a magnet, and the other methods have spin only where it found one. In a bond or a structure the slab's atoms are marked (s) and the layer's (l), and z is from the slab's highest atom under the layer alone. Atoms count as bonded within 1.22 times the sum of their covalent radii plus 0.1 Å, and hollows of different stacking aren't told apart. Wavenumbers are with the slab held still, so by the reduced mass the stretch of a bond to one of its atoms is too low, by up to about half where that atom is much the lighter. The layer is held still too, so the stretch of a heavy atom's bond to one of its light atoms can be several times too low. The layer's copies are spectators, and whatever the equation names is added to them. Every structure has that same count, which stay whole on the slab but are arranged anew, and its energy is taken against the layer alone, as its own search arranged it, which needn't be the lowest way. What is added can squeeze the spectators into the rest of a small cell, which can cost more than on a wide face at this coverage. Only a metal atom that is added, bare or in a complex, may bond to spectators, and not if one of its ligands is their like. Any other bond to one counts as another species, and so as another step. Whether such a layer would form, or last at a process's temperature, isn't tested here. Each reactant and product is at its lowest found, in a cell of its own with the whole layer. But Rh(acac)(cod)* was sought by landing the free molecule, so a lower form may lie behind a barrier. A path may pass through such a form, and the values still count from the given one.", "the_layer_alone_in_rev-vdW-DF2": {"copies_by_their_bonds": {"N to 3 Rh": 9}}, "search": "The learned potential PET-MAD began 32 scans, tried tops in 160 further arrangements of the spectators, and refined the lowest. DFT tried 2 of its lowest paths, and a lower one may exist. Moves between sites, of the spectators too, are taken to be faster than the step.", "known_errors": ["Against 15 barriers of small molecules on Ru, Rh, Ir and NiAl, derived from measurements (three are those of functionals that match molecular beams, one of them RPBE), the mean absolute error was 0.41 eV (46% of the mean size) in rev-vdW-DF2, 0.50 (55%) in r²SCAN+rVV10, 0.35 (39%) in optB88-vdW and 0.16 (18%) in RPBE. On average rev-vdW-DF2 put the 7 from the gas 0.56 eV (77%) too low, the 5 splittings on the surface 0.29 eV (31%) too low and the 3 recombinations 0.28 eV (22%) too high. In rev-vdW-DF2, 29 differences between them of over 0.2 eV (0.87 on average) were 58% off, and 86% had the right sign. So rev-vdW-DF2 missed our pass mark (0.2 eV and 25%, with differences under 50% off and 85% right in sign). RPBE met it. Trends between faces are barely tested. No measured case had a halogen, a precursor or a large ligand, or was on Mo or a silicide.", "In all 26 whole reactions that were checked against tabulated enthalpies (of metal halides, carbonyls and RuO₄), all four methods put the way from the gaseous precursor to the film too far uphill, by a mean 1.6 to 1.9 eV a molecule (47% to 57% of the mean size). Their spread doesn't show this error, and how it's shared among the steps is unknown.", "That check is of clean faces. Among spectators only two values were checked, water's binding among O on Ru and CO's barrier to burning among O on Rh (with 0.44 of a layer, against the measured 0.5), and the mean absolute error was 0.18 eV (20% of the mean size) in rev-vdW-DF2, 0.33 (37%) in r²SCAN+rVV10, 0.18 (21%) in optB88-vdW and 0.27 (30%) in RPBE. These are too few for a pass.", "A lower arrangement may exist. A fragment that is no step's reactant has seldom had such a start.", "Of 161 random states and tops on covered faces, a search twice as long from another seed found one lower by over 0.1 eV for 29 (18%), by 1.12 eV at most, and only a higher one for 25. It found one for 1 of the 2 that had none.", "In 14 random cases with no spin in the narrower cells, VASP's r²SCAN+rVV10 gave the saddles' heights over their two ends within 0.008 eV of this program's on average (1.0% of their mean size), and 0.04 eV at worst."], "outcome": "The top is a saddle that was converged on DFT's forces, with a negative curvature along its mode. DFT relaxations from its two sides gave the structures before and after it. Those could stop at 0.05 eV/Å, so either may be a shelf and no true minimum.", "top_above_the_reactants_eV": {"covered": {"rev-vdW-DF2": 1.07, "r²SCAN+rVV10": 0.7, "optB88-vdW": 1.29, "RPBE": 2.78, "range": "2.08 eV, 142% of their mean size (0.59 eV without RPBE)"}, "clean": {"rev-vdW-DF2": 0.35, "r²SCAN+rVV10": 0.48, "optB88-vdW": 0.36, "RPBE": 0.08}}, "top_above_the_free_molecule_eV": {"covered": {"rev-vdW-DF2": -0.22, "r²SCAN+rVV10": -0.87, "optB88-vdW": -0.31, "RPBE": 3.27, "range": "4.14 eV, 355% of their mean size (0.65 eV without RPBE)", "signs": "differ, but only by RPBE's"}, "clean": {"rev-vdW-DF2": -2.33, "r²SCAN+rVV10": -2.9, "optB88-vdW": -2.38, "RPBE": 0.59}}, "rise_of_the_top_from_the_clean_face_eV": {"rev-vdW-DF2": 2.11, "r²SCAN+rVV10": 2.02, "optB88-vdW": 2.07, "RPBE": 2.68, "range": "0.66 eV, 30% of their mean size (0.09 eV without RPBE)", "signs": "agree"}, "rates": {"about": "By transition-state theory, at kT/h over the highest in free energy of the top and the two sides, with no tunnelling, diffusion or count of equivalent paths. Where two fragments meet, a constant is per site, and is to be multiplied by both coverages. The adsorbate's atoms vibrate harmonically on a rigid slab, with imaginary modes and those under 50 cm⁻¹ raised to that, which understates the entropy of what is loosely bound. They leave out the layer's own vibrations and the entropy of its arrangements. The products apart have no energy here, so no rise to them is counted.", "°C": [200, 300, 400], "forward": {"rev-vdW-DF2_zero_point_change_to_the_top_eV": -0.12, "rev-vdW-DF2_prefactor_over_the_top_at_300_°C_per_s": "2.7e+11", "log10_rate_constant_per_s": {"rev-vdW-DF2": [1.3, 3.1, 4.4], "r²SCAN+rVV10": [5.2, 6.3, 7.1], "optB88-vdW": [-1.0, 1.2, 2.7], "RPBE": [-17.0, -12.0, -8.5], "range": [22.2, 18.3, 15.6], "range_without_RPBE": [6.2, 5.1, 4.4]}}, "from_the_gas": {"about": "Of an ideal gas that is trapped at every collision, and then either leaves or takes this step, on 15 sites a nm². It assumes a free way to where the path begins, which may be a ready hole in the layer, so the real chance may be orders of magnitude lower.", "collisions_per_site_and_s_at_10_Pa": [4600.0, 4200.0, 3800.0], "log10_chance_per_collision_if_the_way_in_is_free": {"rev-vdW-DF2": [-4.2, -4.6, -4.9], "r²SCAN+rVV10": [0.0, 0.0, -0.3], "optB88-vdW": [-3.3, -3.9, -4.3], "RPBE": [-41.4, -35.4, -31.1], "range": [41.4, 35.4, 30.8], "range_without_RPBE": [4.2, 4.6, 4.6]}}}, "in_rev-vdW-DF2": {"apart": {"Rh(acac)(cod)*": "it lies clear of the slab"}, "along_the_path": {"before": {"eV_against_the_top_on_the_structures_mesh": -0.03, "parting_Rh1–O15_Å": 2.33, "bonded": "Rh to 3 Rh; C to 1 Rh (×3); O to 1 Rh (×2)"}, "top": {"eV_against_the_top_on_the_structures_mesh": 0.0, "parting_Rh1–O15_Å": 2.59, "bonded": "Rh to 3 Rh; C to 1 Rh (×3); O to 1 Rh (×2)"}, "after": {"eV_against_the_top_on_the_structures_mesh": -0.25, "parting_Rh1–O15_Å": 3.09, "bonded": "Rh to 3 Rh; C to 1 Rh (×3); O to 1 Rh (×2)"}}, "at_the_top": {"bonds_to_the_slab_Å": {"Rh1–Rh(s)": [2.58, 2.7, 3.05], "C6–Rh(s)": [2.25], "O7–Rh(s)": [2.08], "C8–Rh(s)": [2.18], "C10–Rh(s)": [2.18], "O15–Rh(s)": [2.11]}, "own_bonds_Å": {"C2–C6": 1.52, "C6–O7": 1.33, "C6–C8": 1.45, "C8–C10": 1.48, "C10–C11": 1.52, "C10–O15": 1.37, "Rh1–C16": 2.17, "Rh1–C18": 2.16, "C16–C18": 1.41, "C18–C20": 1.51, "C20–C23": 1.54, "Rh1–C26": 2.12, "C23–C26": 1.52, "Rh1–C28": 2.11, "C26–C28": 1.43, "C28–C30": 1.51, "C16–C33": 1.52, "C30–C33": 1.54}, "bader_charge_e": -0.69, "bader_charges_e": {"Rh1": 0.37, "C2": 0.02, "C6": 0.62, "O7": -1.04, "C8": -0.1, "C10": 0.51, "C11": 0.03, "O15": -0.99, "C16": -0.09, "C18": -0.07, "C20": 0.05, "C23": 0.05, "C26": -0.09, "C28": -0.09, "C30": 0.05, "C33": 0.05}, "work_function_eV": {"the_layer_alone": 3.68, "with_it": 3.42}, "wavenumbers_cm-1": "39i 41 55 68 82 93 102 121 146 155 165 168 192 200 219 230 249 264 279 291 311 316 346 370 371 421 427 457 458 481 501 538 559 607 660 673 753 763 794 805 809 835 841 850 870 873 919 941 946 960 972 979 985 990 993 1054 1066 1079 1129 1142 1151 1161 1189 1203 1208 1215 1275 1279 1280 1306 1310 1324 1328 1334 1341 1380 1394 1404 1410 1411 1413 1428 1429 1434 1457 1462 2868 2872 2882 2888 2922 2932 2936 2939 2944 2953 2966 2973 2974 2980 3012 3014 3037 3043 3054", "to_the_nearest_spectators_Å": ["H22–H(l) 2.11", "H13–H(l) 2.41", "H27–N(l) 2.53"], "structure_Å": "Rh1 0.00 0.00 2.03; C2 -2.46 4.93 2.82; H3 -2.07 4.75 3.84; H4 -1.83 5.71 2.35; H5 -3.49 5.28 2.87; C6 -2.32 3.63 2.04; O7 -1.06 3.24 1.88; C8 -3.47 2.76 1.98; H9 -4.37 3.22 2.40; C10 -3.62 1.29 1.90; C11 -4.55 0.67 2.93; H12 -4.05 0.68 3.92; H13 -4.77 -0.37 2.66; H14 -5.49 1.24 3.00; O15 -2.52 0.51 1.68; C16 -0.27 1.02 3.92; H17 -1.15 1.65 3.76; C18 0.93 1.46 3.32; H19 0.89 2.41 2.78; C20 2.31 0.98 3.70; H21 2.68 1.49 4.61; H22 2.97 1.27 2.87; C23 2.40 -0.55 3.86; H24 3.42 -0.88 3.62; H25 2.22 -0.85 4.91; C26 1.43 -1.28 2.94; H27 1.91 -1.88 2.16; C28 0.11 -1.68 3.30; H29 -0.30 -2.54 2.74; C30 -0.57 -1.39 4.62; H31 -1.65 -1.56 4.48; H32 -0.25 -2.12 5.40; C33 -0.34 0.06 5.09; H34 0.57 0.12 5.70; H35 -1.17 0.35 5.76; Rh(s) -0.45 -1.16 -0.23; Rh(s) -1.75 1.15 -0.18; Rh(s) 0.89 1.20 -0.21; Rh(s) -3.17 3.54 -0.03; Rh(s) -0.54 3.48 -0.12; Rh(s) -4.48 1.22 -0.10; H(l) 4.79 2.07 2.14; H(l) -7.12 -0.41 2.15; N(l) 2.14 -4.19 1.14"}}, "notes": ["Rh(acac)(cod)* is bound differently on the clean face (Rh to 2 Rh; C to 1 Rh (×3); O to 1 Rh (×2)), so the two faces' values are of unlike states.", "On the clean face, the Rh–O distance is already 2.63 Å in the minimum before the saddle, which is past what counts as a bond.", "In RPBE the reactant lies above the free molecule at this structure, so barriers and rates from that state mean little there."], "doubts": ["The barrier to getting through the layer from the gas has no estimate here, and may be what limits this step."], "run_times": ["a search for a fragment's layers with the learned potential PET-MAD (162 atoms): 2,649 s on 16 vCPUs (AMD EPYC).", "anneals by molecular dynamics, and relaxations with a learned potential, and not DFT (118 atoms): 111 s on one shared H100.", "relaxations with a learned potential, and not DFT (118 atoms): 1 s on one shared H100.", "rev-vdW-DF2 relaxation of a slab in our DFT code, 4 runs (118 atoms): 83 to 121 s each on 16 vCPUs (AMD EPYC).", "rev-vdW-DF2 single point on a slab in our DFT code, with a search for lower electronic states, 4 runs (118 to 153 atoms): 56 to 2,130 s each on 16 vCPUs (AMD EPYC, Intel Xeon).", "a search for a fragment's poses with the learned potential PET-MAD (135 atoms): 2,110 s on 16 vCPUs (AMD EPYC).", "a search for a step's saddles with the learned potential PET-MAD, 2 runs (135 to 153 atoms): 2,506 to 8,471 s each on 16 vCPUs (AMD EPYC, Intel Xeon).", "a search for a fragment's poses among spectators with the learned potential PET-MAD (153 atoms): 1,840 s on 16 vCPUs (AMD EPYC).", "rev-vdW-DF2 search for a saddle and its ends in our DFT code, with the learned potential PET-MAD choosing the steps (153 atoms): 9,078 s on 16 vCPUs (Intel Xeon).", "r²SCAN+rVV10 single point on a slab in our DFT code, with a search for lower electronic states, 2 runs (118 to 153 atoms): 341 to 564 s each on 16 vCPUs (AMD EPYC).", "optB88-vdW single point on a slab in our DFT code, with a search for lower electronic states, 2 runs (118 to 153 atoms): 131 to 449 s each on 16 vCPUs (AMD EPYC, Intel Xeon).", "RPBE single point on a slab in our DFT code, with a search for lower electronic states, 2 runs (118 to 153 atoms): 106 to 168 s each on 16 vCPUs (AMD EPYC).", "rev-vdW-DF2 force constants of an adsorbate by finite differences in our DFT code, 6 runs (153 atoms): 1,373 to 3,380 s each on 16 vCPUs (AMD EPYC, Intel Xeon)."]}